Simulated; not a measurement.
{"formula": "C4H10CuIN2", "space_group": "C2/m", "property": "Seebeck coefficient against doping and temperature", "of": {"carriers": "holes"}, "method": {"name": "Boltzmann equation at a constant relaxation time, on r²SCAN's bands with spin–orbit coupling and without rVV10", "program": "The DFT code and BoltzTraP2 26.3.1", "known_error": "In our only tests with gaps over 1 eV in r²SCAN, on three oxides and TiCoSb, whose gaps reach 2.2 eV, it fell short of all 14 measured coefficients, typically by a third."}, "notes": ["BoltzTraP2 interpolated the bands from 187 k-points that symmetry leaves distinct, and misses further points near the edges by about 1 meV.", "Each mass is that of one parabolic band with as many holes and the same conductivity or Seebeck coefficient.", "While one sign of carrier conducts, the coefficient depends on how the relaxation time changes with energy, and not on its length. The second set of values has scattering in proportion to the density of states, which in doped crystals missed measurements by more, nearly always falling short, and sometimes had the wrong sign.", "The highest power factor is sought among the dopings of 10¹⁷ to 10²¹ per cm³ that give the coefficient the carriers' own sign, and leave the Fermi level within 0.5 eV of the gap.", "Doping only moves the Fermi level in the static crystal's bands, which is crude at 10²¹ per cm³. Phonon drag and polarons are left out, and whether the crystal can be so doped or so heated isn't calculated.", "The remaining notes are on the crystal's structure and ground state.", "r²SCAN binds monovalent Cu in halides too weakly against divalent Cu and the metal, by 0.3 to 0.5 eV for each Cu atom in our tests against measurement. So it makes the real CuCl, CuBr and CuI unstable, and halides with less Cu too stable.", "r²SCAN+rVV10 puts Cu's and Ag's filled d levels too high, so such a compound's gap is typically 0.6 to 1.1 eV too narrow, and can close."], "caution": "Some of these results are doubtful; see the notes after them.", "structure": {"cell": {"a": 9.964, "b": 12.079, "c": 6.693, "beta": 120.22}, "sites": [["N", "8j", 0.1731, 0.1405, 0.4323], ["H", "8j", 0.028, 0.2346, 0.7681], ["H", "8j", 0.1003, 0.419, 0.3502], ["H", "8j", 0.1208, 0.25, 0.1645], ["H", "8j", 0.1302, 0.3448, 0.5964], ["H", "8j", 0.1481, 0.1277, 0.5612], ["Cu", "4i", 0.0873, 0, 0.2197], ["C", "8j", 0.0977, 0.2432, 0.3075], ["C", "8j", 0.157, 0.3465, 0.4568], ["I", "4i", 0.2163, 0, 0.9607]], "relaxed_in": "r²SCAN+rVV10", "starting_structure": "a measured one from the Crystallography Open Database"}, "values": {"net_doping_per_cm3": [1e+18, 1e+19, 1e+20, 1e+21], "seebeck_coefficient_microvolt_per_K": {"300 K": [679, 481, 283, 88], "600 K": [720, 522, 323, 117], "900 K": [735, 536, 337, 129]}, "seebeck_coefficient_with_scattering_by_density_of_states_microvolt_per_K": {"300 K": [647, 449, 253, 65], "600 K": [702, 504, 305, 103], "900 K": [724, 526, 327, 121]}, "seebeck_coefficient_by_axis_microvolt_per_K": {"best conducting": {"300 K": [676, 478, 280, 82], "600 K": [715, 516, 317, 110], "900 K": [729, 531, 331, 122]}, "second": {"300 K": [684, 486, 288, 97], "600 K": [729, 530, 331, 126], "900 K": [742, 544, 345, 137]}, "third": {"300 K": [637, 439, 242, 61], "600 K": [694, 496, 297, 96], "900 K": [732, 534, 336, 141]}}, "conductivity_over_relaxation_time_1e18_per_ohm_m_s": {"300 K": [0.0088, 0.088, 0.87, 7.3], "600 K": [0.0063, 0.063, 0.62, 5.1], "900 K": [0.0046, 0.046, 0.45, 3.7]}, "conductivity_over_relaxation_time_by_axis_1e18_per_ohm_m_s": {"best conducting": {"300 K": [0.016, 0.16, 1.5, 13], "600 K": [0.011, 0.11, 1.1, 8.5], "900 K": [0.0076, 0.076, 0.75, 6.1]}, "second": {"300 K": [0.011, 0.11, 1.0, 9.1], "600 K": [0.008, 0.08, 0.79, 6.8], "900 K": [0.006, 0.06, 0.6, 5.1]}, "third": {"300 K": [0.00028, 0.0028, 0.026, 0.15], "600 K": [0.00015, 0.0015, 0.014, 0.1], "900 K": [0.0001, 0.001, 0.0099, 0.077]}}, "fermi_level_below_the_valence_band_top_eV": {"300 K": [-0.15, -0.09, -0.03, 0.06], "600 K": [-0.35, -0.23, -0.11, 0.04], "900 K": [-0.56, -0.38, -0.2, 0.0]}, "conductivity_mass_in_electron_masses": {"300 K": [3.2, 3.2, 3.3, 3.9], "600 K": [4.5, 4.5, 4.6, 5.5], "900 K": [6.1, 6.2, 6.3, 7.5]}, "seebeck_mass_in_electron_masses": {"300 K": [4.2, 4.2, 4.1, 3.1], "600 K": [2.9, 2.9, 2.8, 2.2], "900 K": [2.2, 2.2, 2.1, 1.6]}, "highest_power_factor_over_relaxation_time_1e10_W_per_m_K2_s": {"300 K": 9.0, "600 K": 9.4, "900 K": 7.9}, "doping_at_that_power_factor_per_cm3": {"300 K": 3e+20, "600 K": 4e+20, "900 K": 5e+20}, "seebeck_coefficient_at_that_power_factor_microvolt_per_K": {"300 K": 181, "600 K": 195, "900 K": 201}, "gap_of_these_bands_eV": 2.47}, "ground_state": {"method": "r²SCAN+rVV10", "program": "dft", "energy_above_hull_meV_per_atom": 132, "magnetic_order": "none"}, "notes_on_the_results": {"notes": ["The bands have a gap of 2.47 eV, against a gap of 2.48 eV without spin–orbit coupling.", "Within 0.3 eV of their top, the valence bands have maxima at Γ (one valley).", "The values without an axis are for grains of all orientations side by side. In so low a symmetry the axes are the conductivity's principal ones, which are found anew at each doping and temperature. It can conduct under 5% as well along the third as it does at best, so the coefficient there is of little use.", "The remaining notes are on the crystal's structure and ground state.", "Its volume ends 6% smaller than in the measured structure from which it began. The calculation leaves out thermal and zero-point expansion."]}, "run_times": {"this_property": ["r²SCAN single point (36 atoms, 36 k-points): 15 s on 4 vCPUs (AMD EPYC).", "r²SCAN single point (36 atoms, 120 k-points): 12 s on 16 vCPUs (AMD EPYC).", "r²SCAN single point with band energies, 2 runs (36 atoms, 36 k-points): 7 s (bands at 5 k-points) and 11 s (bands at 76 k-points) on 16 vCPUs (AMD EPYC).", "r²SCAN+SOC single point with band energies, 3 runs (36 atoms, 36 k-points): from 30 s (bands at 39 k-points) to 62 s (bands at 134 k-points) on 16 vCPUs (AMD EPYC), summing to 2.1 min.", "BoltzTraP2, band interpolation and Boltzmann transport (36 atoms, 11 bands, 187 irreducible k-points): 6 s on 4 vCPUs (Intel Xeon).", "BoltzTraP2, band interpolation and search for valleys (36 atoms, 11 bands, 187 irreducible k-points): 2 s on 4 vCPUs (Intel Xeon).", "Together these used 43 vCPU-minutes."]}}